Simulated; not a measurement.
{"formula": "La2C2O", "space_group": "C2/c", "property": "relaxed structure and formation energy", "method": {"name": "r²SCAN", "program": "dft", "known_error": "On compounds other than oxides and halides in our tests, it missed measured formation enthalpies by 0.06 eV per atom and volumes by 1.6% on average. Its competing phases and elements may have used any of our builds. Put on one zero, their energies agreed within 0.13 meV per atom in nine of ten, but about one magnetic run in fifty ended in another state."}, "notes": ["The hull is built from a list of measured and predicted phases of these elements, in the same method. Most of those were relaxed by a learned potential and then loosely by DFT, which in a few left the potential's cell as it was.", "The states at the Fermi level are averaged over about 0.1 eV.", "The formation energy is relative to double hcp La, graphite and O₂ molecules.", "Our list of phases has no other structure of this formula, so none was compared."], "values": {"formation_energy_eV_per_atom": -1.376, "energy_above_hull_meV_per_atom": 63, "cohesive_energy_eV_per_atom": 6.56, "band_gap_eV": 0.0, "states_at_fermi_level_per_eV_per_atom": 0.3, "unenhanced_sommerfeld_coefficient_mJ_per_K2_per_mol_of_atoms": 0.72, "density_g_per_cm3": 5.53, "volume_Å3_per_atom": 19.09, "magnetic_order": "none", "dimensions_of_bonding": 3, "is_polar": false, "nearest_neighbours_Å": {"C–C": 1.32, "La–O": 2.49}, "neighbours": {"La": "2 O at 2.49 Å and 5 C at 2.55 to 2.89 Å", "C": "1 C at 1.32 Å and 5 La at 2.55 to 2.89 Å", "O": "4 La at 2.49 Å"}, "shortest_distances_of_other_pairs_Å": {"La–La": 3.65}, "lowest_mixture_of_other_formulas": [{"formula": "La4C7", "space_group": "P2_1/c", "share_of_atoms": 0.574, "formation_energy_eV_per_atom": -0.325, "structure_is_by_analogy": true}, {"formula": "La2O3", "space_group": "P-3m1", "share_of_atoms": 0.217, "formation_energy_eV_per_atom": -3.683, "structure_is_from": "the Materials Project"}, {"formula": "La3CO2", "space_group": "Fddd", "share_of_atoms": 0.209, "formation_energy_eV_per_atom": -2.17, "structure_is_by_analogy": true}], "energy_above_that_mixture_meV_per_atom": 63}, "structure": {"cell": {"a": 13.701, "b": 4.364, "c": 6.747, "beta": 108.81}, "sites": [["La", "8f", 0.1289, 0.1673, 0.0951], ["C", "8f", 0.2257, 0.3701, 0.5206], ["O", "4e", 0, 0.9597, 0.25]], "relaxed_in": "r²SCAN", "before_relaxation": {"source": "a calculated one from the Alexandria database", "space_group": "C2/c", "cell": {"a": 13.741, "b": 4.358, "c": 6.754, "beta": 108.96}, "sites": [["La", "8f", 0.1295, 0.1658, 0.0952], ["C", "8f", 0.2259, 0.3719, 0.5204], ["O", "4e", 0, 0.9638, 0.25]]}}, "notes_on_the_results": {"notes": ["DFT reaches this structure both by itself and after a learned potential has taken the relaxation's first steps. No distortion of lower symmetry was looked for, except any that an order of spins or orbitals brings, so the crystal may be unstable against one.", "Through its 5 C and 2 O, La shares faces with 4 La, edges with 4 La, and corners with 6 La.", "No lower state came from starting with parallel spins."]}, "run_times": {"relaxation_and_ground_state": ["The learned potential PET-MAD, first guess at the structure, which DFT may not use (10 atoms): 14 s on 4 vCPUs (AMD EPYC).", "r²SCAN single point, 3 runs (10 atoms): from 11 s (160 k-points, light settings) to 16 s (60 k-points, spin-polarised) on 4 vCPUs (AMD EPYC), summing to 42 s.", "r²SCAN single point, 3 runs (10 atoms): from 8 s (160 k-points, spin-polarised, light settings) to 9 s (512 k-points) on 16 vCPUs (AMD EPYC), summing to 26 s.", "r²SCAN relaxation, 2 runs (10 atoms): 7 s (80 k-points, 4 steps) and 17 s (225 k-points, 8 steps) on 16 vCPUs (AMD EPYC).", "r²SCAN single point with band energies (10 atoms, 243 k-points, bands at 338 k-points): 18 s on 16 vCPUs (AMD EPYC).", "Together these used 22 vCPU-minutes."]}}